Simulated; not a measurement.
{"material": "amorphous Ni₅₉Ti₂₅Nb₉Zr₇", "nominal_atomic_percent": {"Nb": 9.0, "Ni": 59.0, "Ti": 25.0, "Zr": 7.0}, "how_its_cells_were_made": "The learned potential PET-MAD-S 1.6 cooled 6 melts of about 100 atoms (starting temperature 1800 to 2200 K) at 14 to 17 K/ps, with its pressure corrected to DFT's, to 45% of their starting temperature, and then to 300 K in a few ps. VASP, in r²SCAN at one k-point, without spin, then relaxed each glass's atoms and volume at 0 K. So fast a quench leaves more disorder than a real glass has, and the composition may really crystallise or unmix.", "cell": "Number 3 of 6. One cell's values scatter about the glass's.", "atoms_in_the_cell": {"Nb": 8, "Ni": 58, "Ti": 25, "Zr": 7}, "structure": {"method": "A learned potential's quench, relaxed in r²SCAN by VASP.", "cubic_cell_side_angstrom": 10.964, "positions_angstrom": {"Nb": [[4.04, 9.31, 0.48], [0.4, 3.52, 7.51], [2.53, 2.51, 5.84], [8.12, 9.86, 6.81], [7.32, 6.67, 8.93], [8.29, 5.41, 2.02], [7.02, 5.98, 4.48], [3.98, 6.98, 7.92]], "Ni": [[8.73, 4.85, 10.45], [6.23, 6.02, 6.76], [3.71, 9.35, 8.73], [10.13, 7.19, 2.26], [1.27, 6.09, 0.78], [0.28, 2.17, 1.35], [10.64, 9.06, 6.35], [0.43, 4.39, 5.26], [9.34, 3.06, 8.84], [4.87, 3.71, 1.48], [7.08, 3.39, 2.41], [5.55, 1.6, 2.96], [3.78, 9.14, 6.18], [2.8, 4.65, 4.48], [0.05, 9.38, 3.62], [9.86, 5.66, 8.57], [2.94, 4.85, 2.15], [7.43, 1.38, 7.5], [1.64, 8.0, 5.12], [4.39, 4.58, 6.35], [7.41, 7.92, 2.74], [4.91, 8.57, 2.82], [3.43, 2.49, 3.34], [3.59, 0.52, 10.27], [1.27, 6.09, 8.85], [10.56, 4.64, 1.75], [7.17, 2.15, 9.76], [6.43, 8.89, 0.53], [1.79, 8.19, 7.46], [1.75, 0.74, 3.34], [4.95, 7.24, 10.21], [0.22, 1.99, 5.03], [7.51, 6.93, 0.34], [8.33, 8.9, 9.85], [10.77, 9.46, 10.34], [9.85, 0.08, 5.47], [2.87, 4.23, 8.35], [0.4, 1.44, 9.92], [7.59, 0.06, 0.17], [9.29, 2.27, 6.4], [5.64, 10.8, 6.56], [5.96, 8.44, 7.48], [3.72, 0.26, 1.95], [8.41, 9.97, 3.82], [3.19, 7.24, 1.63], [10.82, 6.61, 6.34], [8.25, 7.44, 6.72], [6.8, 3.56, 5.89], [5.16, 5.02, 8.78], [8.02, 1.18, 2.34], [3.37, 0.45, 7.12], [9.87, 0.41, 0.64], [4.87, 2.06, 5.42], [4.22, 3.06, 10.16], [0.96, 8.46, 1.39], [9.82, 5.55, 4.01], [0.39, 0.95, 7.29], [7.32, 4.11, 8.32]], "Ti": [[1.19, 6.41, 3.37], [4.18, 0.02, 4.44], [5.15, 4.06, 3.93], [6.41, 10.33, 2.43], [10.04, 6.9, 10.82], [1.93, 7.93, 10.15], [10.27, 0.66, 3.12], [9.06, 9.26, 1.45], [2.76, 2.39, 0.98], [2.39, 1.97, 8.8], [6.35, 4.42, 10.77], [2.51, 9.14, 3.12], [6.4, 8.82, 5.05], [1.48, 10.51, 5.55], [1.1, 3.35, 3.19], [1.46, 10.27, 8.67], [5.46, 6.34, 1.87], [2.05, 5.69, 6.5], [8.81, 2.64, 0.58], [10.3, 8.07, 8.37], [5.65, 1.51, 0.57], [3.4, 5.34, 10.63], [9.19, 3.25, 3.77], [9.36, 7.82, 4.54], [1.34, 10.79, 0.87]], "Zr": [[8.91, 4.85, 6.42], [5.17, 2.48, 7.9], [7.3, 1.19, 4.86], [6.03, 10.42, 9.24], [4.1, 6.93, 4.66], [9.28, 0.34, 8.96], [0.48, 4.06, 10.37]]}}, "density": {"method": "The volume that VASP's r²SCAN gave after the learned potential's quench.", "known_error": "Against 31 measured amorphous metals it was 3% high on average, and its root-mean-square error in a change was 9%.", "g_per_cm3": 7.54}, "resistivity": {"method": "Calculated by the Kubo–Greenwood formula, in r²SCAN without spin, by our plane-wave PAW DFT code, at 500 eV on a shifted 3×3×3 mesh. The formula's delta function is broadened to a half-width of 0.1 eV at 1/e of its height. The conductivity is averaged over the axes. The structure is VASP's relaxed one, with no thermal motion, so the temperature enters only by the Fermi function. Spin–orbit coupling, localisation beyond the cell, and a real sample's impurities, voids and surfaces are left out.", "known_error": "It narrowly missed our bar on 93 measured amorphous metals with under 40% of Mn, Fe and Co. It was about 10% low on average, and the root-mean-square error of the logarithm was 26% (32% among films), against 53% for one constant. By a split made afterwards, the 71 that are based on transition metals give 21% against 28%, with 83% of clearly different pairs in the right order, where our bar is 85%. All ten that measure over 300 µΩ cm came out at 0.4 to 0.7 of that. Only one of the 93 held nitrogen, and none was a boride or phosphide of an early transition metal.", "cautions": ["Some of these results are doubtful; see the notes after them."], "at_300_k_microohm_cm": 194.0, "at_other_broadenings_microohm_cm": {"0.05 eV": 204.0, "0.2 eV": 181.0, "0.4 eV": 169.0}, "notes_on_the_results": {"cautions": ["In this cell, the program found no broadening at which the conductivity is level at 300 K.", "Among the checked alloys that were calculated at 100 to 200 µΩ cm, one constant did as well as this method (22%), so a small difference from another such alloy may not be real."]}}, "density_of_states": {"method": "Our sums over the same levels, in r²SCAN without spin, by our plane-wave PAW DFT code, each broadened by exp(−x²/s²) with s = 0.15 eV, and counting both spins.", "known_error": "It wasn't checked against measurements. A measured Sommerfeld coefficient is larger than the bare one, by the electrons' coupling to vibrations and spins.", "at_the_fermi_level_per_ev_and_atom": 0.77}, "run_times": ["r²SCAN ground state and Kubo–Greenwood sums in our DFT code (98 atoms): 335 s on 16 vCPUs (AMD EPYC)."]}